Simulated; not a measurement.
{"material": "amorphous HfO₂", "defect": "F in place of O", "method": "These results are calculated by density functional theory, in the hybrid HSE06 unless a key names another functional. The film is modelled by 6 periodic cells, with no surface, which were chosen from 12 for a low energy and a wide gap. First the learned potential PET-MAD-S 1.6 quenched them from the melt at about 70 K/ps, with springs to keep hot anions from pairing. r²SCAN then aged each by keeping whichever of over 100 local disturbances lowered it, and r²SCAN+rVV10 relaxed it to zero stress. Plain r²SCAN then relaxed its atoms once more. Each site is a random O atom of a cell. The film only relaxes about the defect, and isn't melted or annealed with it, so an impurity that was there during growth may be bonded otherwise. Our plane-wave PAW DFT code relaxed each charge at fixed volume and spin, first in r²SCAN (500 eV) from distorted starts and from the neighbouring charges' structures, and then in HSE06 (450 eV) from the best of those, at Γ. Spin–orbit coupling and zero-point motion are left out. Charged cells have Kumagai and Oba's correction, and vertical levels that of Gake et al., both in our own code, with the film's dielectric constants from perturbation theory in r²SCAN, at Γ in one to three of its cells.", "known_error": "In our tests, mostly on vacancies, H and main-group guests in oxides and nitrides, a site's thermodynamic level in HSE06 moved by 0.05 eV in VASP at the same structures (root mean square), by 0.2 in a cell four times as large, and by 0.2 with 60% more starts, which moved a mean of six sites by 0.1. Most hardly moved, and a few by 1 eV or more. Those starts moved HSE06's vertical levels by 0.4 eV, and formation energies in both HSE06 and r²SCAN by 0.2, apart from two sites in Si₃N₄. Where we compared them, HSE06's gaps of such cells lay from about 1.5 eV under measured ones (SiO₂ and AlN) to about 1 over (Nb₂O₅), so whether a level near an edge is in a real film's gap isn't settled.", "check_against_measurements": "In HSE06, eleven vertical levels in amorphous oxides were 0.9 eV from measured absorption, photoemission and detrapping energies (root mean square), which misses our bar of 0.6, though an absorption also has the attraction that these leave out. The error in a change was 1.2 eV, against 2.1 for predicting none. HSE06's thermodynamic levels in two silicate glasses failed against redox potentials in melts: under 80% of pairs were in order, and changes were worse than predicting none. A melt compensates each charge and these cells don't, and the errors follow the defect's charge, by about 1 eV for each unit.", "definitions": "A level is the Fermi level at which two relaxed charges are equal in energy, whatever barrier lies between them. A vertical level keeps the atoms of its first charge, and has no attraction between electron and hole. Each method's edges are its own highest filled and lowest empty levels of the same cell with nothing added. They can be tail states, and they and the film's own traps can lie on the miscoordinated atoms that a fast quench leaves. U is the level at which a charge gains an electron less that at which it loses one. It is given only at sites where every carrier is on or beside the defect, so its mean needn't be the difference of the mean levels. A carrier counts as spread if under about half of it lies in a sphere of 15 atoms' volume. So small a cell can't hold a shallow, hydrogen-like state. A state with no unpaired electron is spin-restricted. Each method has its own state of each charge, which is the lowest that it found, except that one with a spread carrier has to be 0.7 eV lower to count, and one with a carrier trapped elsewhere 0.5 eV. Charges that weren't tried can be lower, as the film itself can trap further carriers. A bond is any contact within 0.45 Å of the covalent radii's sum that no third atom bridges at over 80°. Formation energies have the Fermi level at the method's own valence edge, and exchange atoms with F₂ molecules and O₂ molecules. They leave out what the glass itself gained, where undoing the defect shows a gain. An atom's spin or share is that in its Voronoi cell.", "charges_tried": ["+1", "0", "−1"], "site": "3 of 6", "place_angstrom": [1.09, 10.68, 6.47], "bonds_of_the_O_that_was_there_in_r2scan": "Hf at 2.06, Hf at 2.12, Hf at 2.24, Hf at 2.28 Å", "the_host_cells_atoms_by_number_of_bonds_in_r2scan": {"Hf": {"5": 1, "6": 13, "7": 21, "8": 1}, "O": {"2": 1, "3": 49, "4": 21, "5": 1}}, "structure_before_relaxing_made_from_the_r2scan_host": {"lattice_angstrom": [[10.938, -0.028, -0.03], [-0.025, 11.198, -0.152], [-0.032, -0.155, 10.97]], "positions_angstrom": {"Hf1": [6.68, 6.66, 3.52], "Hf2": [5.98, 1.16, 1.39], "Hf3": [10.53, 9.28, 6.73], "Hf4": [8.79, 0.35, 9.76], "Hf5": [5.12, 8.15, 1.07], "Hf6": [5.06, 5.29, 9.14], "Hf7": [2.03, 9.23, 1.51], "Hf8": [10.78, 1.2, 7.3], "Hf9": [0.88, 11.02, 4.26], "Hf10": [2.1, 4.07, 8.31], "Hf11": [7.64, 8.37, 9.2], "Hf12": [6.44, 10.15, 6.79], "Hf13": [2.28, 2.23, 1.56], "Hf14": [10.41, 8.07, 0.11], "Hf15": [1.04, 5.84, 5.53], "Hf16": [5.57, 2.1, 8.78], "Hf17": [10.15, 6.3, 8.27], "Hf18": [4.31, 5.18, 5.21], "Hf19": [4.87, 4.41, 1.29], "Hf20": [6.79, 6.37, 6.71], "Hf21": [10.22, 4.42, 2.96], "Hf22": [9.7, 7.99, 3.35], "Hf23": [2.2, 5.89, 10.92], "Hf24": [1.15, -0.02, 10.28], "Hf25": [4.48, 10.11, 9.85], "Hf26": [7.17, 3.62, 3.73], "Hf27": [3.73, 8.35, 4.34], "Hf28": [1.99, 2.65, 5.27], "Hf29": [8.8, 1.16, 4.87], "Hf30": [8.14, 5.59, 0.51], "Hf31": [3.17, 10.43, 6.83], "Hf32": [6.45, 10.24, 3.34], "Hf33": [9.12, 10.87, 1.59], "Hf34": [5.0, 1.33, 5.14], "Hf35": [8.44, 3.49, 8.12], "Hf36": [10.64, 3.07, 10.77], "O37": [4.13, 3.11, 4.81], "O38": [10.12, 0.3, 3.44], "O39": [2.72, 10.81, 8.86], "O40": [5.93, 8.7, 10.24], "O41": [3.45, 8.84, 10.97], "O42": [2.77, 8.72, 6.07], "O43": [6.44, 3.84, 8.11], "O44": [6.55, 6.6, 8.76], "O45": [6.88, 2.2, 5.1], "O46": [9.47, 10.98, 6.2], "O47": [2.85, 4.48, 1.15], "O48": [9.28, 4.02, 1.08], "O49": [10.67, 6.25, 3.95], "O50": [9.57, 6.83, 1.56], "O51": [7.49, 10.39, 8.51], "O52": [5.23, 0.78, 10.31], "O53": [7.72, 0.53, 11.42], "O54": [2.3, 9.81, 3.5], "O55": [0.19, 7.32, 6.65], "O56": [2.79, 6.46, 4.64], "O57": [10.61, 10.83, 8.56], "O58": [3.47, 7.97, 2.3], "O59": [5.57, 10.28, 1.34], "O60": [8.95, 9.64, -0.3], "O61": [5.37, 0.91, 7.2], "O62": [8.14, 7.46, 4.57], "O63": [7.1, 8.33, 7.02], "O64": [10.7, 9.17, 4.68], "O65": [1.09, 4.36, 10.06], "O66": [9.1, 3.02, 3.86], "O67": [0.47, 6.8, 9.77], "O68": [8.19, 9.33, 2.62], "O69": [4.89, 10.07, 5.2], "O70": [5.29, 7.09, 5.11], "O71": [1.27, 7.32, 1.15], "O72": [0.41, 4.92, 7.39], "O73": [1.51, 1.97, 10.61], "O74": [8.54, 5.43, 7.22], "O75": [4.37, 6.29, 0.14], "O76": [7.69, 0.67, 2.88], "O77": [10.01, 2.09, 9.04], "O78": [4.01, 3.38, 8.98], "O79": [9.32, 4.5, 9.63], "O80": [0.77, 4.07, 4.46], "O81": [5.13, 5.16, 3.13], "O82": [9.46, 8.28, 8.15], "O83": [4.26, 2.41, 1.27], "O84": [7.54, 1.86, 9.11], "O85": [6.68, 6.8, 1.4], "O86": [0.9, 9.48, -0.3], "O87": [7.26, 10.9, 5.1], "O88": [6.61, 5.03, 5.09], "O89": [9.15, 2.34, 6.62], "O90": [2.61, 4.49, 6.27], "O91": [5.66, 8.41, 3.12], "O92": [1.95, 1.58, 3.46], "O93": [3.05, 0.81, 5.67], "O94": [2.23, 11.33, 0.97], "O95": [5.2, 0.71, 3.31], "O96": [0.23, 1.56, 5.35], "O97": [3.02, 5.78, 8.99], "O98": [4.92, 5.58, 7.08], "O99": [10.31, 0.84, 0.31], "O100": [0.56, 3.38, 1.78], "O101": [10.72, 9.29, 1.93], "O102": [6.3, 4.62, -0.23], "O103": [8.11, 5.24, 2.87], "O104": [4.79, 9.66, 7.92], "O105": [6.48, 3.09, 1.97], "O106": [8.74, 6.89, 10.13], "O107": [1.59, 2.31, 7.4], "F108": [1.09, 10.68, 6.47]}}, "gap_in_hse06_ev": 5.76, "gap_in_r2scan_ev": 4.62, "levels": [{"charges": "+1/0", "above_valence_edge_in_hse06_ev": 5.04, "below_conduction_edge_in_hse06_ev": 0.72, "above_valence_edge_in_r2scan_ev": 4.16, "notes_on_hse06": ["Here the spin changes on the atoms beside the F, and hardly on the F itself."]}, {"charges": "0/−1", "above_valence_edge_in_hse06_ev": 4.72, "below_conduction_edge_in_hse06_ev": 1.04, "above_valence_edge_in_r2scan_ev": 3.93, "notes_on_hse06": ["Here a carrier lies mainly on the film's atoms beyond the defect's first neighbours at charge −1, in a trap that the film has anyway or that the defect made."]}, {"charges": "+1/−1", "above_valence_edge_in_hse06_ev": 4.88, "below_conduction_edge_in_hse06_ev": 0.88, "above_valence_edge_in_r2scan_ev": 4.04, "notes_on_hse06": ["Here a carrier lies mainly on the film's atoms beyond the defect's first neighbours at charge −1, in a trap that the film has anyway or that the defect made."]}], "vertical_levels": [{"from_charge": "0", "to_charge": "+1", "above_valence_edge_in_hse06_ev": 3.86, "below_conduction_edge_in_hse06_ev": 1.9}], "states_in_hse06": [{"charge": "+1", "unpaired_electrons": 0, "lowest_of_the_charges_tried_at_fermi_levels": "below 4.88 eV", "formation_energy_in_hse06_ev": -3.28, "formation_energy_in_r2scan_ev": -2.49, "correction_included_in_hse06_ev": 0.08, "bonds_of_the_added_F": "Hf at 2.10, Hf at 2.12, Hf at 2.28 Å", "unpaired_electrons_tried_in_either_method": [0], "starts": {"HSE06": 1, "r²SCAN": 8}, "largest_force_ev_per_angstrom": 0.04, "relaxed_positions_of_atoms_that_moved_over_0.15_angstrom": {"Hf9": [1.11, 11.41, 3.48], "Hf13": [2.32, 2.47, 1.46], "O38": [10.11, 0.39, 3.27], "O41": [3.46, 9.04, 11.1], "O64": [10.56, 9.06, 4.76], "O92": [2.18, 1.91, 3.42], "O94": [1.73, 11.38, 1.4], "O96": [0.43, 1.33, 5.26], "F108": [1.17, 10.65, 6.75]}}, {"charge": "0", "unpaired_electrons": 1, "carriers": "on or beside the defect", "formation_energy_in_hse06_ev": 1.76, "formation_energy_in_r2scan_ev": 1.67, "bonds_of_the_added_F": "Hf at 2.20, Hf at 2.26, Hf at 2.33, Hf at 2.34 Å", "atoms_with_most_spin": [{"atom": "Hf3", "spin": 0.63, "from_the_added_atom_angstrom": 2.3, "bonds": "O at 2.01, O at 2.06, O at 2.15, O at 2.19, F at 2.26, O at 2.43 Å"}], "unpaired_electrons_tried_in_either_method": [1], "starts": {"HSE06": 1, "r²SCAN": 13}, "largest_force_ev_per_angstrom": 0.047}, {"charge": "−1", "unpaired_electrons": 0, "carriers": "some trapped elsewhere in the film", "lowest_of_the_charges_tried_at_fermi_levels": "above 4.88 eV", "formation_energy_in_hse06_ev": 6.48, "formation_energy_in_r2scan_ev": 5.6, "correction_included_in_hse06_ev": 0.13, "bonds_of_the_added_F": "Hf at 2.09, Hf at 2.14, Hf at 2.30 Å", "trapped_pairs": [{"what": "a pair of electrons", "mainly_on": [{"atom": "Hf25", "share": 0.24, "from_the_added_atom_angstrom": 4.6, "bonds": "O at 2.06, O at 2.08, O at 2.12, O at 2.13, O at 2.18, O at 2.59 Å"}, {"atom": "Hf24", "share": 0.19, "from_the_added_atom_angstrom": 3.6, "bonds": "O at 1.95, O at 2.04, O at 2.09, O at 2.23, O at 2.28, O at 2.35 Å"}, {"atom": "Hf7", "share": 0.14, "from_the_added_atom_angstrom": 5.5, "bonds": "O at 2.10, O at 2.10, O at 2.11, O at 2.13, O at 2.16, O at 2.32, O at 2.52 Å"}]}], "other_minima": [{"uncorrected_energy_over_this_in_hse06_ev": 0.57, "unpaired_electrons": 0, "carriers": "on or beside the defect"}, {"uncorrected_energy_over_this_in_hse06_ev": 0.75, "unpaired_electrons": 2}], "unpaired_electrons_tried_in_either_method": [0, 2], "starts": {"HSE06": 5, "r²SCAN": 16}, "largest_force_ev_per_angstrom": 0.037, "relaxed_positions_of_atoms_that_moved_over_0.15_angstrom": {"Hf7": [2.11, 9.29, 1.38], "Hf9": [1.04, 11.39, 3.49], "Hf13": [2.3, 2.48, 1.52], "Hf25": [4.25, 10.1, 9.95], "O38": [10.01, 0.37, 3.35], "O41": [3.41, 8.44, 10.84], "O59": [5.4, 10.25, 1.32], "O64": [10.55, 9.08, 4.76], "O92": [2.19, 1.9, 3.47], "O94": [1.44, 11.51, 1.51], "O96": [0.41, 1.38, 5.28], "O99": [10.21, 0.98, 0.27], "F108": [1.13, 10.64, 6.61]}}]}